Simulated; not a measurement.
{"formula": "Rh3Ir2Pt4", "space_group": "C2/m", "property": "relaxed structure and formation energy", "method": {"name": "r²SCAN", "program": "dft", "known_error": "On alloys and other crystals with few anions or none in our tests, it missed measured formation enthalpies by 0.05 eV per atom and volumes by 1.5% on average. Its competing phases and elements may have used any of our builds. Put on one zero, their energies agreed within 0.13 meV per atom in nine of ten, but about one magnetic run in fifty ended in another state."}, "notes": ["A learned potential took the relaxation's first steps, and DFT finished it. No distortion of lower symmetry was looked for, except any that an order of spins or orbitals brings, so the crystal may be unstable against one.", "The values with spin–orbit coupling rest on a further run, with no atom moved. All the others leave it out.", "The hull is built from a list of measured and predicted phases of these elements, in the same method. Most of those were relaxed by a learned potential and then loosely by DFT, which in a few left the potential's cell as it was.", "In our tests the cohesive energies of 22 transition metals missed by 0.4 eV per atom on average, and a compound carries its elements' errors in proportion.", "The states at the Fermi level are averaged over about 0.1 eV.", "A label such as Rh1 counts that element's sites, in the structure's order.", "The formation energy is relative to fcc Rh, fcc Ir and fcc Pt.", "Our list of phases has no other structure of this formula, so none was compared."], "values": {"formation_energy_eV_per_atom": 0.004, "energy_above_hull_meV_per_atom": 38, "cohesive_energy_eV_per_atom": 5.92, "band_gap_eV": 0.0, "states_at_fermi_level_per_eV_per_atom": 1.46, "unenhanced_sommerfeld_coefficient_mJ_per_K2_per_mol_of_atoms": 3.43, "density_g_per_cm3": 18.72, "volume_Å3_per_atom": 14.52, "magnetic_order": "none", "formation_energy_with_spin_orbit_eV_per_atom": -0.004, "band_gap_with_spin_orbit_eV": 0.0, "states_at_fermi_level_with_spin_orbit_per_eV_per_atom": 1.38, "dimensions_of_bonding": 3, "is_polar": false, "nearest_neighbours_Å": {"Ir–Pt": 2.69, "Rh–Ir": 2.69, "Rh–Rh": 2.7}, "neighbours": {"Rh1": "2 Rh at 2.70 Å, 6 Pt (4 at 2.72 and 2 at 2.73 Å) and 4 Ir at 2.75 Å [cuboctahedron]", "Rh2": "3 Ir (2 at 2.69 and 1 at 2.71 Å), 2 Rh at 2.70 and 2.82 Å and 7 Pt at 2.72 to 2.81 Å [cuboctahedron]", "Ir": "5 Pt at 2.69 to 2.76 Å, 5 Rh (2 at 2.69, 1 at 2.71 and 2 at 2.75 Å) and 2 Ir at 2.71 Å [cuboctahedron]", "Pt1": "3 Ir (1 at 2.69 and 2 at 2.73 Å), 4 Rh (3 at 2.73 and 1 at 2.81 Å) and 5 Pt (2 at 2.76, 2 at 2.78 and 1 at 2.79 Å) [cuboctahedron]", "Pt2": "2 Ir at 2.70 and 2.76 Å, 6 Rh (4 at 2.72 and 2 at 2.80 Å) and 4 Pt (1 at 2.75, 2 at 2.76 and 1 at 2.79 Å) [cuboctahedron]"}, "lowest_mixture_of_other_formulas": [{"formula": "Rh2IrPt", "space_group": "P4/mmm", "share_of_atoms": 0.479, "formation_energy_eV_per_atom": -0.05, "structure_is_from": "our own calculations"}, {"formula": "RhPt4", "space_group": "I4/m", "share_of_atoms": 0.406, "formation_energy_eV_per_atom": -0.02, "structure_is_from": "Alexandria"}, {"formula": "RhIr8", "space_group": "I4/mmm", "share_of_atoms": 0.115, "formation_energy_eV_per_atom": -0.012, "structure_is_from": "Alexandria"}], "energy_above_that_mixture_meV_per_atom": 38}, "structure": {"cell": {"a": 11.603, "b": 3.866, "c": 6.137, "beta": 108.31}, "sites": [["Rh", "2a", 0, 0, 0], ["Rh", "4i", 0.1126, 0, 0.676], ["Ir", "4i", 0.3325, 0, 0.0032], ["Pt", "4i", 0.2223, 0, 0.3281], ["Pt", "4i", 0.4472, 0, 0.6718]], "relaxed_in": "r²SCAN", "before_relaxation": {"source": "a calculated one from the Alexandria database", "space_group": "C2/m", "cell": {"a": 11.707, "b": 3.905, "c": 6.182, "beta": 108.28}, "sites": [["Rh", "2a", 0, 0, 0], ["Rh", "4i", 0.1126, 0, 0.6752], ["Ir", "4i", 0.3323, 0, 0.0031], ["Pt", "4i", 0.2221, 0, 0.3281], ["Pt", "4i", 0.4468, 0, 0.6713]]}}, "notes_on_the_results": {"notes": ["No lower state came from starting with parallel or opposed spins."]}, "run_times": {"relaxation_and_ground_state": ["The learned potential PET-MAD, first guess at the structure, which DFT may not use (9 atoms): 9 s on 4 vCPUs (AMD EPYC).", "r²SCAN single point, 15 runs (9 atoms): from 14 s (240 k-points, light settings) to 41 s (240 k-points, spin-polarised, light settings) on 4 vCPUs (Intel Xeon), summing to 6.7 min.", "r²SCAN single point, 5 runs: from 16 s (9 atoms, 784 k-points) to 55 s (18 atoms, 144 k-points, spin-polarised, light settings) on 16 vCPUs, summing to 2.3 min.", "r²SCAN relaxation, 2 runs (9 atoms, 4 steps): 9 s (288 k-points) and 20 s (784 k-points) on 16 vCPUs.", "r²SCAN single point with band energies (9 atoms, 360 k-points, bands at 465 k-points): 21 s on 16 vCPUs (AMD EPYC).", "r²SCAN single point with density of states (9 atoms, 240 k-points, 1,920-point k-mesh for the density of states): 12 s on 16 vCPUs (AMD EPYC).", "r²SCAN+SOC single point with density of states (9 atoms, 240 k-points, 1,920-point k-mesh for the density of states): 50 s on 16 vCPUs (AMD EPYC).", "Together these used 94 vCPU-minutes."]}}